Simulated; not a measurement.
{"title": "Ga(CH₃)₂* → GaCH₃* + CH₃(g), at a surface As atom on GaAs(110)", "sort": "desorption of a radical", "process": "epitaxy on GaAs from the vapour, or its doping, pretreatment or contamination", "equation": "Ga(CH₃)₂* → GaCH₃* + CH₃(g)", "surface": "GaAs(110): unreconstructed, and the face of cleavage rather than the usual one of growth. It is clean but for the reacting site. The site is two bonded surface atoms (Ga and As), of which the first bears CH₃ and the second Ga(CH₃)₂. The step takes place at the second of those two atoms. In the equation, * marks a group on the surface.", "series": [{"series": "desorption of a radical, as the reaction changes (crystal: GaAs; face: (110); cover of the other sites: none; other atom's group: CH₃; at a surface As atom)", "what_changes": "the reaction", "here": "Ga(CH₃)₂* → GaCH₃* + CH₃(g)"}, {"series": "desorption of a radical, as the crystal changes (reaction: Ga(CH₃)₂* → GaCH₃* + CH₃(g); face: (110); cover of the other sites: none; group's atom: the anion; other atom's group: CH₃)", "what_changes": "the crystal", "here": "GaAs, at a surface As atom"}], "method": {"slab": "The slab has 5 atomic layers, and was built at the bulk's r²SCAN+rVV10 lattice constants. Its lowest layer is held, as is the underside's ending of H. The top's reconstruction and cover were chosen, and weren't tested against others. For this record DFT relaxed all but the 24 held atoms of the slab's 85 (Ga₃₁As₃₀C₃H₂₁), in a periodic cell of 11.98 by 11.30 Å at 90° (1.35 nm²) that is 27.5 Å high.", "dft": "Plane-wave PAW DFT in our DFT code, with a cutoff of 510 eV (around which the plane waves fade out), a 2×2 mesh of k-points shifted from Γ by 0.5 and 0.5 of a step, Gaussian smearing of 0.02 eV and a dipole correction. Each gas is one molecule in a box, at the same cutoff. Structures were converged on r²SCAN+rVV10's own forces, to 0.03 eV/Å unless a doubt says otherwise, by our optimiser, in which a learned potential only chooses the next point. Each energy is then a single point with a search for lower electronic states, magnetic ones included. The values in HSE06-D3(BJ), rev-vdW-DF2, RPBE and ωB97M-V are such single points on r²SCAN+rVV10's structures, and not those methods' own minima or saddles. RPBE has no dispersion term, so can put a state that dispersion binds, as it does a large adsorbed molecule, far too high.", "search": "Where a state's sites or forms were searched, that was done with the potential PET-MAD (PET-MAD-S 1.6, learned from r²SCAN without spin), with D3(BJ) added. DFT relaxed the lowest few, and its lowest is given, passing over any that were seen to have split or swapped atoms. A lower form may exist.", "warnings": "The optimiser's points go through the program's interface for dynamics, which can warn of a trajectory's energy whenever the search jumps to an unrelated structure. A real change of electronic state at a given structure shows against its single point, and is then listed as a doubt."}, "known_errors": ["Too few measurements were found to check this sort of step. Against the measured barrier to methyl's desorption from GaAs(001), whose face and coverage needn't be ours, r²SCAN+rVV10 was 0.37 eV too low (19% of its size). On the same structures the error was 0.26 eV (13%) in HSE06-D3(BJ), 0.36 eV (18%) in rev-vdW-DF2, 0.74 eV (38%) in RPBE.", "On our structures, mostly of non-metals, VASP's single points repeated 133 of r²SCAN+rVV10's barriers to 0.008 eV on average (1% of their mean size), and 159 reaction energies to 0.012 eV (1%). A finer k-mesh moved such values by under 0.01 eV on average (under 1%), and by 0.17 eV at most.", "Energies are electronic ones, extrapolated to no smearing, with no zero-point, thermal or entropy terms and no spin–orbit coupling. They hold for this slab and coverage, and the slab's size wasn't varied for this case."], "doubts": ["Some of these results are doubtful; see the notes after them."], "values": [{"quantity": "desorption energy", "definition": "The energy that it takes to break the Ga–C bond and carry the radical to the gas, with the surface relaxed before and after. No path between the two was calculated.", "eV": {"r²SCAN+rVV10": 2.65, "HSE06-D3(BJ)": 2.89, "rev-vdW-DF2": 2.6, "RPBE": 1.99}, "agreement": "The slab's 3 methods with dispersion agree on the sign, and span 0.29 eV, or 11% of r²SCAN+rVV10's value. RPBE, without dispersion, has the same sign as r²SCAN+rVV10."}], "states": {"about": "All of these are r²SCAN+rVV10's, unless a key names another method. An atom's number is its place in the cell, and a bonded neighbour is any atom within about 1.3 times the sum of the covalent radii, which at a saddle can be a mere contact. Atoms' moments are Hirshfeld's. A slab's gap and edges are those of the whole thin slab at its k-points, surface states and underside included, so they aren't the material's own. Those points omit Γ, so they can overstate even the slab's gap, and serve only to compare states. Where a molecule has no bound empty level, its LUMO is a state of its box. The dipole is the whole cell's, and is positive where its positive end is on top.", "each": [{"state": "the surface before", "formula": "Ga₃₁As₃₀C₃H₂₁", "forms_relaxed_by_dft": 2, "bonded_neighbours_Å": {"Ga77": "C82 1.95, C78 1.96, As2 2.43", "C78": "H80 1.09, H81 1.09, H79 1.10, Ga77 1.96"}, "bader_charges_e": {"Ga77": 1.14, "C78": -0.44}, "gap_eV": {"r²SCAN+rVV10": 1.79, "HSE06-D3(BJ)": 2.19}, "band_edges_from_the_vacuum_eV": {"r²SCAN+rVV10": {"highest_filled": -5.05, "lowest_empty": -3.26}, "HSE06-D3(BJ)": {"highest_filled": -5.25, "lowest_empty": -3.07}}, "dipole_e_Å": 0.19, "positions_Å": "As2 4.03 1.32 15.24; Ga77 3.90 -0.58 16.75; C78 5.62 -1.24 17.40; H79 5.94 -0.59 18.23; H80 5.53 -2.26 17.78; H81 6.42 -1.18 16.65; C82 2.18 -1.26 17.38"}, {"state": "the surface after", "formula": "Ga₃₁As₃₀C₂H₁₈", "forms_relaxed_by_dft": 2, "bonded_neighbours_Å": {"Ga77": "C78 1.97, As2 2.57, As1 2.74, Ga10 2.87"}, "bader_charges_e": {"Ga77": 0.78}, "moments_muB": {"cell": 1.0, "Ga77": 0.26, "Ga10": 0.19}, "gap_eV": {"r²SCAN+rVV10": 0.66, "HSE06-D3(BJ)": 0.97}, "band_edges_from_the_vacuum_eV": {"r²SCAN+rVV10": {"highest_filled": -5.11, "lowest_empty": -4.46}, "HSE06-D3(BJ)": {"highest_filled": -5.28, "lowest_empty": -4.31}}, "dipole_e_Å": 0.08, "positions_Å": "As1 0.11 1.13 15.35; As2 3.88 1.11 15.34; Ga10 2.00 -2.95 15.04; Ga77 2.11 -0.42 16.41; C78 1.95 -0.52 18.37"}, {"state": "CH₃ in the gas", "formula": "CH₃", "bonded_neighbours_Å": {"C1": "H4 1.08, H3 1.08, H2 1.08"}, "bader_charges_e": {"C1": -0.1}, "moments_muB": {"molecule": 1.0, "C1": 0.82}, "homo_lumo_gap_eV": {"r²SCAN+rVV10": 3.84, "HSE06-D3(BJ)": 4.4}}]}, "notes_on_the_results": {"doubts": ["As DFT relaxed the state “the surface after”, Ga10–Ga77 formed, and As22–Ga77 parted."]}, "run_times": ["relaxations with the learned potential PET-MAD and D3(BJ), 2 runs (81 to 85 atoms): 85 to 164 s each on 8 vCPUs (Intel Xeon).", "r²SCAN+rVV10 relaxation in our DFT code, with the learned potential PET-MAD choosing the steps, 4 runs (81 to 85 atoms): 190 to 1,324 s each on 16 vCPUs (AMD EPYC 9R45, Intel Xeon 6975P-C).", "r²SCAN+rVV10 single point in our DFT code, with a search for lower electronic states, 4 runs (81 to 85 atoms): 150 to 685 s each on 16 vCPUs (AMD EPYC, AMD EPYC 9755, Intel Xeon).", "rev-vdW-DF2 single point in our DFT code, with a search for lower electronic states, 2 runs (81 to 85 atoms): 93 to 689 s each on 16 vCPUs (AMD EPYC, Intel Xeon).", "RPBE single point in our DFT code, with a search for lower electronic states, 2 runs (81 to 85 atoms): 123 to 315 s each on 16 vCPUs (Intel Xeon).", "HSE06-D3(BJ) single point in our DFT code, with a search for lower electronic states (85 atoms): 876 s on 16 vCPUs (Intel Xeon).", "ωB97M-V single point in our DFT code, with a search for lower electronic states (85 atoms): 5,744 s on 16 vCPUs (Intel Xeon).", "HSE06-D3(BJ) single point in our DFT code, with a search for lower electronic states (81 atoms): 529 s on 32 vCPUs (Intel Xeon).", "r²SCAN+rVV10 relaxation of a molecule in our DFT code, with the learned potential PET-MAD choosing the steps (4 atoms): 38 s on 8 vCPUs (AMD EPYC).", "r²SCAN+rVV10 single point of a molecule in our DFT code, with a search for lower electronic states (4 atoms): 19 s on 8 vCPUs (AMD EPYC).", "rev-vdW-DF2 single point of a molecule in our DFT code, with a search for lower electronic states (4 atoms): 12 s on 8 vCPUs (AMD EPYC).", "RPBE single point of a molecule in our DFT code, with a search for lower electronic states (4 atoms): 8 s on 8 vCPUs (AMD EPYC).", "HSE06-D3(BJ) single point of a molecule in our DFT code, with a search for lower electronic states (4 atoms): 12 s on 8 vCPUs (AMD EPYC).", "ωB97M-V single point of a molecule in our DFT code, with a search for lower electronic states (4 atoms): 27 s on 8 vCPUs (AMD EPYC)."]}